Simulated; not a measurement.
{"formula": "Tb3In5S12", "space_group": "P2_1/m", "property": "band gap", "method": {"name": "HSE06, without phonons or spin–orbit coupling", "program": "our DFT code", "known_error": "In our tests on six semiconductors with 4f electrons in the core, HSE06's gap was narrower than the measured one, mostly an edge of absorption, by 0.35 eV on average and by up to 0.6."}, "notes": ["HSE06's band edges were sought on its k-mesh, at points where the ground state's bands lie at or near their edges, and where its own levels pointed to a narrower gap. So a place that symmetry doesn't fix is usually taken from those bands, and is only rough.", "Real 4f levels can lie within the gap, and absorb light below it.", "The gap with spin–orbit coupling isn't calculated, since our PAW files with 4f electrons in the core are only scalar-relativistic.", "Spin–orbit coupling, which is left out, may narrow this gap.", "Coordinates of k are in the reciprocal axes of the conventional cell.", "The remaining notes are on the crystal's structure and ground state.", "Tb is calculated as trivalent, with its 4f electrons held in the core, so their moment and levels are left out. Its PAW file is pslibrary's, regenerated with an added f projector that was set by agreement with VASP."], "structure": {"cell": {"a": 10.963, "b": 3.893, "c": 21.336, "beta": 96.05}, "sites": [["Tb", "2e", 0.0288, 0.25, 0.412], ["Tb", "2e", 0.7131, 0.25, 0.7148], ["Tb", "2e", 0.914, 0.25, 0.2348], ["In", "2e", 0.2399, 0.25, 0.9413], ["In", "2e", 0.3512, 0.25, 0.6667], ["In", "2e", 0.5443, 0.25, 0.1744], ["In", "2e", 0.6506, 0.25, 0.527], ["In", "2e", 0.8339, 0.25, 0.8859], ["S", "2e", 0.0603, 0.25, 0.8596], ["S", "2e", 0.1354, 0.25, 0.038], ["S", "2e", 0.1643, 0.25, 0.2103], ["S", "2e", 0.2789, 0.25, 0.3876], ["S", "2e", 0.2919, 0.25, 0.7828], ["S", "2e", 0.4215, 0.25, 0.5526], ["S", "2e", 0.4866, 0.25, 0.2901], ["S", "2e", 0.6074, 0.25, 0.8422], ["S", "2e", 0.6205, 0.25, 0.0623], ["S", "2e", 0.7979, 0.25, 0.349], ["S", "2e", 0.8752, 0.25, 0.5085], ["S", "2e", 0.9635, 0.25, 0.6843]], "relaxed_in": "r²SCAN", "starting_structure": "a measured one from the Crystallography Open Database"}, "values": {"band_gap_eV": 2.39, "gap_type": "indirect", "valence_top_at": "near k = (0, 0.14, 0.5)", "conduction_bottom_at": "Γ", "least_direct_gap_eV": 2.49, "least_direct_gap_at": "Γ", "band_gap_with_spin_orbit_eV": null}, "ground_state": {"method": "r²SCAN", "program": "our DFT code", "energy_above_hull_meV_per_atom": 6, "band_gap_eV": 1.92, "magnetic_order_without_4f_moments": "none"}, "notes_on_the_results": {"notes": ["At their nearest, the two edges' k-points lie 0.27 Å⁻¹ apart."]}, "run_times": {"this_property": ["Our DFT code, HSE06 single point with band energies (40 atoms, 10 k-points, bands at 9 k-points): 11 min on 32 vCPUs (AMD EPYC)."]}}